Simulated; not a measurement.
{"formula": "KV5Te8", "space_group": "C2/m", "property": "magnetic ground state among collinear orders", "method": {"name": "r²SCAN+rVV10", "program": "dft", "known_error": "On metals of V to Ni other than oxides and halides in our tests, it told rightly whether a magnet has a net moment or is an antiferromagnet in 82 of 96, made strong magnets' net moments 14% too large on average, and gave moments to 13 of 22 that have no magnetic order. Its competing phases and elements may have used any of our builds. Put on one zero, their energies agreed within 0.13 meV per atom in nine of ten, but about one magnetic run in fifty ended in another state."}, "notes": ["The moments are spins alone, and a site's is that within a sphere whose radius is about 0.4 of its atom's shortest bond.", "A label such as V1 counts that element's sites, in the structure's order.", "The values with spin–orbit coupling rest on a further run, with no atom moved and the spins started along c. All the others leave it out.", "The polarisation is averaged over about 0.1 eV.", "Moments that are too large can reverse the polarisation's sign, as they do in iron.", "In our tests, without rVV10, r²SCAN made most magnetic metals' net moments too large, a few by over half. A weak moment can be several times too large, and even a large one may not be real.", "r²SCAN's large moments on V made several metals' volumes over 5% too large in our tests."], "caution": "Some of these results are doubtful; see the notes after them.", "values": {"magnetic_order": "ferromagnetic", "kind_of_order_is_decided_in_this_method": true, "net_moment_μB_per_formula_unit": 10.01, "magnetisation_T": 0.32, "site_moments_μB": {"V1": 2.0, "V2": 2.07, "V3": 2.07, "Te1": -0.13, "Te2": -0.15, "Te3": -0.13, "Te4": -0.17}, "spin_polarisation_at_fermi_level_percent": 94, "with_spin_orbit": {"sizes_of_spin_moments_μB": {"V": 2.07, "Te": 0.14}, "net_spin_moment_μB_per_formula_unit": 10.23}, "without_it_on_the_same_k_points": {"sizes_of_spin_moments_μB": {"V": 2.06, "Te": 0.15}, "net_spin_moment_μB_per_formula_unit": 10.04}, "list_of_orders": [{"order": "parallel spins", "energy_meV_per_magnetic_atom": 0}, {"order": "spins opposed in none of the V2–V3 pairs at 3.17 Å, none of the V1–V2 pairs at 3.61 Å, all of the V3–V3 pairs at 3.85 Å and none of the V2–V2 pairs at 4.38 Å", "energy_meV_per_magnetic_atom": 16.9}, {"order": "spins opposed in none of the V2–V3 pairs at 3.17 Å, none of the V1–V2 pairs at 3.61 Å, none of the V3–V3 pairs at 3.85 Å and all of the V2–V2 pairs at 4.38 Å", "energy_meV_per_magnetic_atom": 22}, {"order": "spins opposed in all of the V2–V3 pairs at 3.17 Å, none of the V1–V2 pairs at 3.61 Å, none of the V3–V3 pairs at 3.85 Å and all of the V2–V2 pairs at 4.38 Å", "energy_meV_per_magnetic_atom": 40}]}, "structure": {"cell": {"a": 19.941, "b": 3.936, "c": 9.685, "beta": 103.83}, "sites": [["K", "2a", 0, 0, 0], ["V", "2d", 0, 0.5, 0.5], ["V", "4i", 0.1516, 0, 0.4968], ["V", "4i", 0.2052, 0, 0.8322], ["Te", "4i", 0.0693, 0, 0.6769], ["Te", "4i", 0.2595, 0, 0.3479], ["Te", "4i", 0.3352, 0, 0.0057], ["Te", "4i", 0.4123, 0, 0.6798]], "relaxed_in": "r²SCAN+rVV10", "starting_structure": "a calculated one, made by putting other elements into a structure from the Materials Project or the Crystallography Open Database and relaxing it with the learned potential PET-OMat"}, "ground_state": {"method": "r²SCAN+rVV10", "program": "dft", "energy_above_hull_meV_per_atom": 9}, "notes_on_the_results": {"notes": ["By their coarse meshes of k-points, the list's energies can be several meV off.", "This is the lowest state found from 29 collinear starts. The list's distances and energies, per V, are from rougher runs with fewer k-points, on the structure relaxed from parallel spins. With the two compared states relaxed and with the full k-points, the best other state of short period lies 16.0 meV per V higher. An order that turns over less often, as with two layers up and two down, or unevenly, as with one spin in four, lies closer to parallel spins, at +11.4 meV per V with the full k-points, but isn't counted as the best other state. The list leaves out further states, from +24 up.", "It isn't a half-metal: the minority spin has a gap of 0.47 eV, but the Fermi level lies 0.09 eV below it."]}}